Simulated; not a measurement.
{"formula": "K3B6O10Br", "space_group": "R3m", "property": "the band gap in LAK, TASK, mTASK or HLE17, semilocal stand-ins for a hybrid", "method": {"name": "a meta-GGA made for gaps, starting from the crystal as relaxed in r²SCAN", "program": "VASP 6.6.1", "settings": {"functional": "TASK"}, "run_in": "TASK", "in_general": "Each meta-GGA is self-consistent on the ground state's structure and magnetic order, without spin–orbit coupling. Against measured gaps, our mean signed errors for s–p semiconductors and for insulators over 4.5 eV were: TASK +0.1 and −0.5 eV, mTASK +0.4 and +0.5, LAK −0.2 and −2.4, HLE17 −0.3 and −1.7, and r²SCAN −0.6 and −2.5. All were low for oxides with empty d shells, and TASK averaged −0.7 in oxides and fluorides. VASP gives the levels, and our own scripts find the band edges. Any check in GPAW calls Libxc through a wrapper of our own for LAK and HLE17, and makes some of its PAW files afresh."}, "values": {"band_gap_in_TASK_in_eV": 8.34, "excess_of_the_least_direct_gap_over_the_band_gap_in_TASK_in_eV": 0}, "structure": {"cell": {"a": 10.114, "c": 8.859}, "sites": [["K", "9b", 0.1527, 0.8473, 0], ["B", "9b", 0.1501, 0.8499, 0.5538], ["B", "9b", 0.2461, 0.7539, 0.3359], ["O", "3a", 0, 0, 0.6624], ["O", "9b", 0.2222, 0.7778, 0.4928], ["O", "18c", 0.1002, 0.4328, 0.2572], ["Br", "3a", 0, 0, 0.2205]], "relaxed_in": "r²SCAN", "starting_structure": "a measured one from the Crystallography Open Database"}, "notes_on_the_results": {"notes": ["Band gap in TASK, by VASP, on the structure that r²SCAN gave: 8.34 eV, direct, at Γ.", "Band gap in r²SCAN itself, by our DFT code in the ground state: 5.93 eV, direct, at Γ."]}, "run_times": {"this_calculation": ["VASP, TASK ground state and band-edge search (20 atoms, 54 k-points): 3.6 min on 16 vCPUs (AMD EPYC)."]}}